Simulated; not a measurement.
{"formula": "SrMg14CoO16", "space_group": "Pmmm", "property": "refractive index and optical absorption", "method": {"name": "r²SCAN+U by independent particles, moved to HSE06's gap, without excitons, local fields, phonons or spin–orbit coupling", "program": "dft", "known_error": "We have no test on magnets, and in our tests on 54 other crystals with direct gaps over 1.2 eV, it missed the refractive index measured below the gap by 3% on average."}, "notes": ["In a magnet one shift for all transitions is crude, and those within an ion's own shell, which colour many such crystals, are missing. Its magnetic order, with its orbitals, has less symmetry than the given structure, and so adds to any difference between polarisations. Domains, or warmth, would average that part out.", "The onsets share the error of HSE06's gap. In our tests on 44 magnetic insulators of 3d metals, HSE06 missed the measured gap, mostly an edge of absorption, by 0.7 eV on average, and was usually too wide.", "The remaining notes are on the crystal's structure and ground state.", "In our tests on oxides, the gap in r²SCAN with a U missed measured ones by 0.5 eV on average, and was about as often too wide as too narrow.", "r²SCAN+U can choose the wrong magnetic order, or give one to a crystal that really has none."], "caution": "Some of these results are doubtful; see the notes after them.", "values": {"refractive_index_at_long_wavelengths": 1.73, "electronic_permittivity": 3.0, "refractive_index_at_589_nm": 1.75, "refractive_index_at_589_nm_by_polarisation": {"along a": 1.76, "along b": 1.75, "along c": 1.74}, "birefringence_at_long_wavelengths": 0.021, "birefringence_at_589_nm": 0.023, "abbe_number": 57, "onset_of_direct_absorption_at_1_per_μm_eV": 5.65, "onset_above_band_gap_eV": 1.19, "onset_of_direct_absorption_at_10_per_μm_eV": 5.72, "direct_absorption_at_589_nm_per_μm": 0, "efficiency_of_an_ideal_solar_cell_0.5_μm_thick_by_direct_absorption_percent": 0.0}, "structure": {"cell": {"a": 4.344, "b": 8.541, "c": 8.575}, "sites": [["Sr", "1a", 0, 0, 0], ["Mg", "1c", 0, 0, 0.5], ["Mg", "1g", 0, 0.5, 0.5], ["Mg", "2o", 0.5, 0.2599, 0], ["Mg", "2p", 0.5, 0.2517, 0.5], ["Mg", "2s", 0.5, 0, 0.2598], ["Mg", "2t", 0.5, 0.5, 0.2507], ["Mg", "4u", 0, 0.2561, 0.2565], ["Co", "1e", 0, 0.5, 0], ["O", "1b", 0.5, 0, 0], ["O", "1d", 0.5, 0, 0.5], ["O", "1f", 0.5, 0.5, 0], ["O", "1h", 0.5, 0.5, 0.5], ["O", "2m", 0, 0.2706, 0], ["O", "2n", 0, 0.2537, 0.5], ["O", "2q", 0, 0, 0.2718], ["O", "2r", 0, 0.5, 0.2592], ["O", "4v", 0.5, 0.2504, 0.2496]], "relaxed_in": "r²SCAN+U (U = 2.3 eV on Co)", "starting_structure": "a calculated one from the Materials Project"}, "ground_state": {"method": "r²SCAN+U", "program": "dft", "energy_above_hull_meV_per_atom": 99, "magnetic_order": "antiferromagnetic"}, "notes_on_the_results": {"notes": ["Every transition is moved up by 1.14 eV, which makes the least direct gap 4.48 eV, as in HSE06. The band gap in HSE06 is 4.46 eV, and without phonons nothing is absorbed between the two. The calculated cell, of 64 atoms, is nearly 32 copies of a smaller one, whose bands it folds together, so the least direct gap here may be an indirect gap of that smaller cell.", "The transition across r²SCAN+U's least direct gap is forbidden or nearly so: its Kane energy 2|p|²/m is under 0.01 eV. The first transition at that point whose mean Kane energy is 1 eV or more lies 2.57 eV higher.", "Direct absorption that is under 1 per μm, but can still matter in a thick piece, begins at the least direct gap of 4.48 eV.", "Some polarisation reaches 1 per μm at 4.49 eV, but from 4.53 to 5.53 eV none does, and only at 6.20 eV do they all. By axis, it is first reached at 5.54 eV along a, 4.49 eV along b and 6.05 eV along c. In between, the strongest absorption falls back to 0.02 per μm, at 4.82 eV.", "Up to 11 eV, the mean ε₂, smoothed by 0.1 eV, has peaks of 0.36 at 5.8 eV, 1.0 at 6.6 eV and 3.9 at 10.5 eV.", "A weaker band lies below the main absorption, and the onset at 1 per μm may be either's."]}, "run_times": {"this_property": ["HSE06 single point with band energies (64 atoms, 12 k-points, bands at 6 k-points, spin-polarised): 2.3 min on 32 vCPUs (AMD EPYC).", "r²SCAN+U single point with independent-particle optics (64 atoms, 72 k-points, 36-point k-mesh for the optics, 437 bands, k·p interpolation between the k-points, spin-polarised): 4.9 min on 16 vCPUs (AMD EPYC).", "r²SCAN+U single point with independent-particle optics (64 atoms, 72 k-points, 1 k-point for the optics, 110 empty bands, spin-polarised): 3.4 min on 16 vCPUs (AMD EPYC).", "Together these used 3.4 vCPU-hours."]}}